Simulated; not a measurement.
{"formula": "TiNb5Rh6", "space_group": "Immm", "property": "optical response and colour of a metal", "method": {"name": "r²SCAN", "program": "dft", "known_error": "In our tests on 21 metals, its reflectance near 633 nm missed the measured one by 4 percentage points in the median, but by 19 to 28 in copper, TiN and AuAl₂, and in an earlier test by 38 in VN."}, "notes": ["The spectrum is that of independent particles, without local fields or spin–orbit coupling. The free electrons' damping isn't calculated, but taken as 0.1 eV. The transitions between bands are smeared by 0.1 eV, and their lifetimes, which would smooth peaks and dips, are left out.", "A reflectance is a flat surface's at normal incidence, and the colour is that of its mirror reflection in daylight. They and ε are means over polarisations. The film is free-standing and has that mean ε, and the sunlight is AM1.5G. The sphere is far smaller than the wavelength, and a value for a range is a mean over photon energy. The dip is the lowest clear local minimum from 390 to 750 nm, and its place is only rough.", "The lowest plasmon is taken as the first energy at which ε₁ rises through zero with an ε₂ under 2, or under 5 if that zero is sharp. The strongest peak of energy loss can lie far higher. Over 8 eV ε₁ often grazes zero, so the plasmon can be many eV wide, and another zero could have counted. Its energy hasn't been tested against measurement."], "values": {"unscreened_plasma_energy_of_free_electrons_eV": 3.04, "least_unscreened_plasma_energy_over_polarisations_eV": 2.43, "polarisation_of_plasmon_and_onset": "along a", "lowest_plasmon_eV": 10.28, "interband_onset_eV": null, "reflectance_percent": {"450 nm": 54, "550 nm": 56, "633 nm": 60, "650 nm": 60}, "permittivity_at_633_nm": {"ε1": -0.98, "ε2": 28}, "dip_in_reflectance": {"wavelength_nm": 470, "reflectance_percent": 53}, "interband_ε2": {"0.5 eV": 79, "0.75 eV": 71, "1 eV": 60, "1.25 eV": 54, "1.5 eV": 44, "2 eV": 28, "3 eV": 23, "5 eV": 14}, "plasmonic_quality_−ε1/ε2_at_633_nm": 0.03, "colour_CIELAB": {"L*": 80, "a*": 2, "b*": 3, "C*": 4}, "sunlight_absorbed_by_an_opaque_piece_percent": 38, "daylight_through_a_10_nm_film_percent": 18, "width_of_hyperbolic_range_eV": 0.0, "absorption_of_a_small_sphere_in_water_um2_per_um3": {"400 to 700 nm": 10, "700 to 1350 nm": 3.1}, "mean_interband_ε2_from_800_to_2500_nm": 61}, "structure": {"cell": {"a": 4.233, "b": 7.212, "c": 12.235}, "sites": [["Ti", "2a", 0, 0, 0], ["Nb", "2d", 0.5, 0, 0.5], ["Nb", "4i", 0, 0, 0.357], ["Nb", "4j", 0.5, 0, 0.1939], ["Rh", "4h", 0, 0.2928, 0.5], ["Rh", "8l", 0, 0.2239, 0.1654]], "relaxed_in": "r²SCAN", "starting_structure": "a guess, made by putting other elements into another crystal's structure, and relaxing or resizing it with learned potentials"}, "ground_state": {"method": "r²SCAN", "program": "dft", "energy_above_hull_meV_per_atom": 0, "magnetic_order": "none"}, "notes_on_the_results": {"notes": ["The free electrons' plasma energy is 3.04 eV (3.8 along a, 2.4 along b and 2.7 along c). The plasmon is given for light polarised along a, where the crystal conducts best. That polarisation's ε₁ first rises through zero at 0.56 eV, but with an ε₂ of 95 that is too damped to count as a plasmon. The lowest zero that is sharp, or has little loss, is the plasmon at 10.28 eV.", "For light polarised along a, the ε₂ of the transitions between bands is already over 1 at 0.3 eV, the lowest energy that is looked at, so no onset is given. A clear window, in which it stays under 1 just above the plasmon, is looked for only where the plasmon lies under 5 eV.", "At 633 nm, by axis, ε is −6.0 + 30i along a, 5.0 + 24i along b and −2.0 + 31i along c. Depending on the polarisation, it reflects 64% along a, 54% along b and 61% along c, a contrast of 10 points.", "The absorption of a small sphere of it in water has no strong, clear peak between 0.5 and 5 eV, but rises to 36 μm² per μm³ by 5 eV. The sphere's plasmon needs ε₁ near −3.5 and a small ε₂.", "From 1.21 eV to 2.61 eV, ε₁ is negative for one polarisation and positive for another, and that is the widest of several such stretches. But to count as hyperbolic it has to be larger in size than ε₂ in both, and no such range is 0.05 eV wide. Within that stretch it comes nearest at 1.95 eV, where ε is −6.1 + 30i along a, 4.9 + 24i along b and −2.0 + 31i along c."]}, "run_times": {"this_property": ["r²SCAN single point with independent-particle optics (12 atoms, 324 k-points, 162-point k-mesh for the optics, 207 bands, k·p interpolation between the k-points): 2.2 min on 4 vCPUs (AMD EPYC)."]}}